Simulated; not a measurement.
{"formula": "SrAg2In", "space_group": "P6_3/mmc", "property": "relaxed structure and formation energy", "method": {"name": "r²SCAN", "program": "dft", "known_error": "On alloys and other crystals with few anions or none in our tests, it missed measured formation enthalpies by 0.05 eV per atom and volumes by 1.5% on average. Its competing phases and elements may have used any of our builds. Put on one zero, their energies agreed within 0.13 meV per atom in nine of ten, but about one magnetic run in fifty ended in another state."}, "notes": ["A learned potential took the relaxation's first steps, and DFT finished it. No distortion of lower symmetry was looked for, except any that an order of spins or orbitals brings, so the crystal may be unstable against one.", "The hull is built from a list of measured and predicted phases of these elements, in the same method. Most of those were relaxed by a learned potential and then loosely by DFT, which in a few left the potential's cell as it was.", "In our tests the cohesive energies of 22 transition metals missed by 0.4 eV per atom on average, and a compound carries its elements' errors in proportion.", "The states at the Fermi level are averaged over about 0.1 eV.", "The formation energy is relative to fcc Sr (ferromagnetic in r²SCAN, unlike the real metal; the moments lower that metal by about 8 meV per Sr atom), fcc Ag and tetragonal In."], "structure": {"cell": {"a": 4.8, "c": 10.472}, "sites": [["Sr", "2c", "1/3", "2/3", 0.25], ["Ag", "4f", "1/3", "2/3", 0.5564], ["In", "2a", 0, 0, 0]], "relaxed_in": "r²SCAN", "before_relaxation": {"source": "a calculated one from the Alexandria database", "space_group": "P6_3/mmc", "cell": {"a": 4.901, "c": 9.945}, "sites": [["Sr", "2c", "1/3", "2/3", 0.25], ["Ag", "4f", "1/3", "2/3", 0.5754], ["In", "2a", 0, 0, 0]]}}, "values": {"formation_energy_eV_per_atom": -0.305, "energy_above_hull_meV_per_atom": 55, "cohesive_energy_eV_per_atom": 2.79, "band_gap_eV": 0.0, "states_at_fermi_level_per_eV_per_atom": 0.43, "unenhanced_sommerfeld_coefficient_mJ_per_K2_per_mol_of_atoms": 1.01, "density_g_per_cm3": 6.65, "volume_Å3_per_atom": 26.12, "magnetic_order": "none", "dimensions_of_bonding": 3, "is_polar": false, "nearest_neighbours_Å": {"Ag–In": 2.83, "Sr–Ag": 3.21}, "neighbours": {"Sr": "8 Ag (2 at 3.21 and 6 at 3.43 Å) and 6 In at 3.81 Å", "Ag": "3 In at 2.83 Å, 3 Ag at 3.01 Å and 4 Sr (1 at 3.21 and 3 at 3.43 Å)", "In": "6 Ag at 2.83 Å and 6 Sr at 3.81 Å [distorted icosahedron]"}, "lowest_mixture_of_other_formulas": [{"formula": "SrAg5", "space_group": "P6/mmm", "share_of_atoms": 0.5, "formation_energy_eV_per_atom": -0.181, "structure_is_from": "the Materials Project"}, {"formula": "SrIn2", "space_group": "P6_3/mmc", "share_of_atoms": 0.25, "formation_energy_eV_per_atom": -0.621, "structure_is_from": "the Materials Project"}, {"formula": "SrAgIn", "space_group": "Imm2", "share_of_atoms": 0.25, "formation_energy_eV_per_atom": -0.459, "structure_is_from": "OQMD"}], "energy_above_that_mixture_meV_per_atom": 55}, "notes_on_the_results": {"notes": ["Another structure of this formula, one from Alexandria in space group Pnma, lies 14 meV per atom below the crystal. That structure has a formation energy of −0.319 eV per atom and 25.2 Å³ per atom, and is listed with 16 atoms in its primitive cell. On its own mesh of k-points, that structure's gap is zero in r²SCAN.", "No lower state came from starting with parallel spins."]}, "run_times": {"relaxation_and_ground_state": ["The learned potential PET-MAD, first guess at the structure, which DFT may not use (8 atoms): 13 s on 4 vCPUs (AMD EPYC).", "r²SCAN single point, 5 runs (8 atoms): from 5 s (256 k-points, light settings) to 9 s (256 k-points, spin-polarised, light settings) on 4 vCPUs (AMD EPYC), summing to 37 s.", "r²SCAN relaxation (8 atoms, 256 k-points, 6 steps): 30 s on 4 vCPUs (Intel Xeon).", "r²SCAN single point with band energies (8 atoms, 256 k-points, bands at 114 k-points): 39 s on 4 vCPUs (Intel Xeon).", "Together these used 7.9 vCPU-minutes."]}}